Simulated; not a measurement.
{"formula": "MgZnS2", "space_group": "Pmc2_1", "property": "Raman spectrum", "method": {"name": "harmonic modes at Γ, from force constants, Born charges and Raman tensors by perturbation theory in r²SCAN, with Placzek's formula for a powder's areas at 532 nm and 300 K, off resonance", "program": "The DFT code, with our own scripts for the modes, their symmetries and their areas", "known_error": "In our tests on 40 insulators, half of 110 measured Raman lines were met within 1.4%, and nine in ten within 7%; the line of largest area was the one that is measured strongest in 8 of 10 crystals (whose spectra we took from memory), and no efficiency was set against a measured one."}, "notes": ["Strongest means of largest area. Widths aren't calculated, and a narrow line may stand taller.", "Only a few kinds of bond are examined in naming a mode's motion, so it may also stretch others.", "Stability away from Γ wasn't calculated.", "The remaining notes are on the crystal's structure and ground state.", "The gap in r²SCAN is typically 20 to 30% too narrow, by our tests."], "caution": "Some of these results are doubtful; see the notes after them.", "structure": {"cell": {"a": 3.906, "b": 6.795, "c": 6.368}, "sites": [["Mg", "2a", 0, 0.1708, 0], ["Zn", "2b", 0.5, 0.336, 0.5], ["S", "2a", 0, 0.1737, 0.3853], ["S", "2b", 0.5, 0.3434, 0.8679]], "relaxed_in": "r²SCAN", "starting_structure": "a calculated one from the Alexandria database"}, "values": {"lines_allowed_by_symmetry": 21, "strongest_line_cm-1": 68, "strongest_line_percent_of_area": 25, "strongest_line_efficiency_1e-9_per_cm_per_sr": 15, "total_efficiency_1e-9_per_cm_per_sr": 59, "lines": [{"frequency_cm-1": 68, "symmetry": "A2", "area_percent_of_strongest": 100, "kinetic_energy_and_motion": "Zn 75%, S 25%"}, {"frequency_cm-1": 78, "symmetry": "A1", "area_percent_of_strongest": 6, "kinetic_energy_and_motion": "Zn 53%, S 34%"}, {"frequency_cm-1": 89, "symmetry": "A2", "area_percent_of_strongest": 66, "kinetic_energy_and_motion": "S 54%, Mg 45%"}, {"frequency_cm-1": 108, "symmetry": "B1", "area_percent_of_strongest": 33, "kinetic_energy_and_motion": "Zn 35%, S 35%, Mg 30%"}, {"frequency_cm-1": 110, "symmetry": "B2", "area_percent_of_strongest": 24, "kinetic_energy_and_motion": "Zn 59%, S 26%"}, {"frequency_cm-1": 138, "symmetry": "A1", "area_percent_of_strongest": 37, "kinetic_energy_and_motion": "Zn 37%, Mg 32%, S 31%"}, {"frequency_cm-1": 208, "symmetry": "B2", "area_percent_of_strongest": 1, "kinetic_energy_and_motion": "Zn 45%, S 37%, Mg 18%"}, {"frequency_cm-1": 230, "symmetry": "A1", "area_percent_of_strongest": 27, "kinetic_energy_and_motion": "Zn 49%, S 34%, Mg 17%; stretches Zn–S"}, {"frequency_cm-1": 236, "symmetry": "B2", "area_percent_of_strongest": 9, "kinetic_energy_and_motion": "S 39%, Zn 34%, Mg 28%"}, {"frequency_cm-1": 259, "symmetry": "A2", "area_percent_of_strongest": "<1", "kinetic_energy_and_motion": "S 75%, Zn 25%; stretches Zn–S"}, {"frequency_cm-1": 266, "symmetry": "B1", "area_percent_of_strongest": 3, "kinetic_energy_and_motion": "S 76%, Zn 22%; stretches Zn–S"}, {"frequency_cm-1": 288, "symmetry": "B2", "area_percent_of_strongest": 5, "kinetic_energy_and_motion": "S 73%; stretches Zn–S"}, {"frequency_cm-1": 291, "symmetry": "A1", "area_percent_of_strongest": 15, "kinetic_energy_and_motion": "S 85%; stretches Zn–S"}, {"frequency_cm-1": 298, "symmetry": "A1", "area_percent_of_strongest": 15, "kinetic_energy_and_motion": "S 79%, Mg 15%; stretches Zn–S and Mg–S"}, {"frequency_cm-1": 316, "symmetry": "B2", "area_percent_of_strongest": 11, "kinetic_energy_and_motion": "S 93%; stretches Zn–S"}, {"frequency_cm-1": 338, "symmetry": "A1", "area_percent_of_strongest": 14, "kinetic_energy_and_motion": "Mg 61%, S 39%; stretches Mg–S"}, {"frequency_cm-1": 346, "symmetry": "A1", "area_percent_of_strongest": 7, "kinetic_energy_and_motion": "S 58%, Mg 41%; stretches Mg–S"}, {"frequency_cm-1": 346, "symmetry": "B2", "area_percent_of_strongest": 12, "kinetic_energy_and_motion": "Mg 53%, S 47%; stretches Mg–S"}, {"frequency_cm-1": 349, "symmetry": "B2", "area_percent_of_strongest": 5, "kinetic_energy_and_motion": "Mg 56%, S 43%; stretches Mg–S"}, {"frequency_cm-1": 354, "symmetry": "A2", "area_percent_of_strongest": 5, "kinetic_energy_and_motion": "Mg 54%, S 46%; stretches Mg–S"}, {"frequency_cm-1": 356, "symmetry": "B1", "area_percent_of_strongest": 4, "kinetic_energy_and_motion": "Mg 53%, S 47%; stretches Mg–S"}], "optical_modes_by_where_symmetry_allows_them": {"Raman": "4A2", "Raman and infrared": "7A1 + 3B1 + 7B2"}, "mean_electronic_permittivity": 4.5}, "ground_state": {"method": "r²SCAN", "program": "dft", "energy_above_hull_meV_per_atom": 26, "magnetic_order": "none"}, "notes_on_the_results": {"notes": ["The line at 89 cm⁻¹ is 66% as strong as the strongest, so the calculation's error could make them change places.", "For the three strongest lines, the sites with at least 15% of the kinetic energy are: Zn (75%) and S1 (25%) in the A2 line at 68 cm⁻¹; S2 (54%) and Mg (45%) in the A2 line at 89 cm⁻¹; Zn (37%), Mg (32%) and S1 (29%) in the A1 line at 138 cm⁻¹. An element's sites are numbered in the structure's order.", "Polar modes are given at their transverse frequencies, with only the Raman area that is scattered within about 15 cm⁻¹ of those. Their longitudinal and oblique waves scatter at other frequencies, up to 413 cm⁻¹, and are left out of the lines, the total and the shares."]}, "run_times": {"this_property": ["r²SCAN DFPT Γ-point phonons, permittivity and Born charges with their ground state (8 atoms, 54 k-points, further k-points of its own for the field's response): 44 s on 16 vCPUs (Intel Xeon).", "r²SCAN DFPT Raman tensors and χ⁽²⁾ with their ground state (8 atoms, 36 k-points, 112-point k-mesh for the density and further k-points of its own for the field's response): 90 s on 16 vCPUs (AMD EPYC).", "Together these used 36 vCPU-minutes."]}}